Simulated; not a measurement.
{"formula": "EuBiVO5", "space_group": "P-1", "property": "Mössbauer parameters", "of": {"nucleus": "151Eu"}, "method": {"name": "r²SCAN", "program": "dft", "known_error": "In our tests its isomer shifts missed 26 measured ones by 1.3 mm/s on average, of a range of 14."}, "notes": ["The parameters are for atoms at rest. Velocities are for the γ ray of 21.54 keV. The coupling is eQVzz, for the ground level's tabulated quadrupole moment Q of +903 mb (Stone, IAEA, INDC(NDS)-0833, 2021).", "The isomer shift is against EuF₃, from the density at the nucleus by a straight line that is fitted to the measured shifts of 26 sites. It spreads the shifts of Eu(II) about half as widely again as they are measured. For Eu(III) it has held only in oxides and a fluoride. Beside Cl and Br, r²SCAN left that ion partly divalent, and its shift 4 mm/s too low. We haven't compared this nucleus's calculated couplings with measured ones.", "Spin–orbit coupling is left out, which can move the gradients at and beside Eu and Bi. In our tests it moved some heavy elements' by next to nothing, and Bi's in Bi₂Se₃ by over half.", "The gradients are those of the magnetic state, whose order, uneven filling of the orbitals or slight distortion can give a site a gradient or an asymmetry that the structure's symmetry forbids.", "In a metal, Eu that is really trivalent or of intermediate valence can come out too nearly divalent, with a shift that is several mm/s too low.", "Where the asymmetry is near 1, the signs and Vzz's axis say little.", "The remaining notes are on the crystal's structure and ground state.", "r²SCAN can make the volume of a compound of divalent Eu 5% too small.", "r²SCAN can choose the wrong magnetic order in a metal."], "caution": "The crystal's structure or ground state is in some doubt; see the notes after the results.", "structure": {"cell": {"a": 5.729, "b": 6.984, "c": 7.125, "alpha": 104.33, "beta": 111.44, "gamma": 99.31}, "sites": [["Eu", "2i", 0.1847, 0.1089, 0.3278], ["Bi", "2i", 0.4136, 0.7446, 0.972], ["V", "2i", 0.1869, 0.6577, 0.3783], ["O", "2i", 0.0492, 0.4042, 0.2119], ["O", "2i", 0.0439, 0.2181, 0.6183], ["O", "2i", 0.2536, 0.9972, 0.9669], ["O", "2i", 0.3929, 0.6745, 0.6339], ["O", "2i", 0.3917, 0.8106, 0.3072]], "relaxed_in": "r²SCAN", "starting_structure": "a calculated one from the Open Quantum Materials Database"}, "values": {"sites": {"Eu": {"isomer_shift_mm_per_s": -10.1, "quadrupole_coupling_mm_per_s": 9.54, "Vzz_1e21_V_per_m2": 7.59, "asymmetry": 0.81, "Vzz_axis": "at 67° to its shortest bond (to O)"}}}, "ground_state": {"method": "r²SCAN", "program": "dft", "energy_above_hull_meV_per_atom": 0, "magnetic_order": "ferromagnetic", "kind_of_order_is_decided_in_this_method": false}, "notes_on_the_results": {"notes": ["No hyperfine field is given, since in our tests at Eu and Gd its contact part was 3 to 8 times the whole measured field.", "The remaining notes are on the crystal's structure and ground state.", "The magnetic order is undecided, since the lowest states are too close to rank with confidence.", "r²SCAN puts europium's filled 4f states too high, which often closes a gap, and then makes its magnetic order unreliable. In that functional the crystal's electrons nearly fill whole bands, so the real one may well be a semiconductor.", "Spin–orbit coupling takes the ground state's density of states at the Fermi level from 0.42 to 0.67 per eV per atom. So large a change may come from a sharp peak, and is then unreliable."]}, "run_times": {"this_property": ["r²SCAN single point with electric field gradients, 2 runs (16 atoms, spin-polarised): 2.2 min (378 k-points) and 4.0 min (792 k-points) on 16 vCPUs (Intel Xeon)."]}}